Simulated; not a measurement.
{"formula": "BaMo(PO4)2", "space_group": "P-3", "property": "effective masses", "method": {"name": "r²SCAN+U without spin–orbit coupling or phonons, as the bare bands' conductivity masses, averaged over each edge's carriers at 300 K", "program": "The DFT code and BoltzTraP2 26.3.1"}, "notes": ["A carrier's mass is the harmonic mean over directions.", "The distance to the next band is the least at one k-point, among the states within 0.1 eV of the edge.", "A density-of-states mass is that of one band with both spins which would hold as many carriers.", "The moments are held in their order, which a real crystal may have lost at 300 K. Another order, even of nearly the same energy, can halve or double a heavy mass.", "These masses can depend strongly on the U, and with the same U two codes differed by a quarter in one of our tests. Real carriers in such a crystal may hop as small polarons, which are left out.", "The remaining notes are on the crystal's structure and ground state.", "The gap in r²SCAN+U may be too narrow, but a U on Mo or W can also open a gap in a crystal that is really a metal.", "r²SCAN+U can choose the wrong magnetic order, or give one to a crystal that really has none."], "caution": "Some of these results are doubtful; see the notes after them.", "structure": {"cell": {"a": 4.908, "c": 7.824}, "sites": [["Ba", "1a", 0, 0, 0], ["Mo", "1b", 0, 0, 0.5], ["P", "2d", "1/3", "2/3", 0.2739], ["O", "2d", "1/3", "2/3", 0.0805], ["O", "6g", 0.0619, 0.3487, 0.339]], "relaxed_in": "r²SCAN+U (U = 2.7 eV on Mo)", "starting_structure": "a calculated one from the Alexandria database"}, "values": {"electron_mass_mₑ": 9.3, "electron_masses_by_direction_mₑ": {"in the ab plane": 7.1, "along c": 25}, "electron_density_of_states_mass_mₑ": 3.9, "effective_density_of_conduction_states_at_300_K_per_cm3": 1.9e+20, "conduction_bottom_at": "Γ", "distance_to_the_next_conduction_band_of_its_spin_eV": 3.27, "distance_to_the_conduction_bottom_of_the_other_spin_eV": 1.23, "hole_mass_mₑ": 4.4, "hole_masses_by_direction_mₑ": {"in the ab plane": 3.1, "along c": 24}, "hole_density_of_states_mass_mₑ": 5.9, "effective_density_of_valence_states_at_300_K_per_cm3": 3.6e+20, "valence_top_at": "L", "distance_to_the_next_valence_band_of_its_spin_eV": 0.15, "distance_to_the_valence_top_of_the_other_spin_eV": 1.29}, "ground_state": {"method": "r²SCAN+U", "program": "dft", "energy_above_hull_meV_per_atom": 6, "magnetic_order": "ferromagnetic", "kind_of_order_is_decided_in_this_method": false}, "notes_on_the_results": {"notes": ["The remaining notes are on the crystal's structure and ground state.", "The crystal lies 6 meV per atom above another structure of this formula, one from the Materials Project in space group P-1.", "The magnetic order is undecided, since the lowest states are too close to rank with confidence."], "on_the_method": {"known_error": "We have no test on magnets or on bands as narrow as its electrons' and holes', whose masses depend strongly on the functional and the U, and whose real carriers often hop as small polarons."}}, "run_times": {"this_property": ["r²SCAN+U single point with band energies, 5 runs (12 atoms, 288 k-points, spin-polarised): from 12 s (bands at 68 k-points) to 36 s (bands at 296 k-points) on 16 vCPUs (AMD EPYC), summing to 1.7 min.", "BoltzTraP2, band interpolation and Boltzmann transport (12 atoms, 3 bands, 374 irreducible k-points): 8 s on 4 vCPUs (AMD EPYC).", "Together these used 28 vCPU-minutes."]}}